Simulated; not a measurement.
{"formula": "K2MgZn2Se4", "space_group": "C2/m", "property": "lattice thermal conductivity", "of": {"temperature_K": 600}, "method": {"name": "the phonons' Boltzmann equation with three-phonon, four-phonon and isotope scattering, and wave-like tunnelling between branches, on forces from r²SCAN+rVV10", "program": "The DFT code, phono3py 4.13 and FourPhonon 1.3, with our own scripts for the force constants", "known_error": "In our tests near 300 K, some in PBEsol, crystals that were too anharmonic for this method or had imaginary modes came out at 0.3 to 4 times the measured value."}, "notes": ["Mg and Zn are ordered here on sites with like surroundings, over which a real sample may mix them at random. The conductivity is the ordered model's. Scattering by disorder is left out, so the disordered alloy's may be several times lower, above all where it mixes unlike masses.", "An element's sites are numbered in the order in which the structure lists them.", "Wavevectors q are in the reciprocal axes of the conventional cell.", "The remaining notes are on the crystal's structure and ground state.", "The gap in r²SCAN+rVV10 is typically 20 to 30% too narrow, by our tests."], "caution": "Some of these results are doubtful; see the notes after them.", "values": {"conductivity_W_per_m_K": null}, "structure": {"cell": {"a": 15.407, "b": 3.964, "c": 7.649, "beta": 108.75}, "sites": [["K", "4i", 0.1236, 0, 0.5439], ["Mg", "2a", 0, 0, 0], ["Zn", "4i", 0.3283, 0, 0.019], ["Se", "4i", 0.2082, 0, 0.1869], ["Se", "4i", 0.4816, 0, 0.2268]], "relaxed_in": "r²SCAN+rVV10", "starting_structure": "a calculated one from the Alexandria database"}, "ground_state": {"method": "r²SCAN+rVV10", "program": "dft", "energy_above_hull_meV_per_atom": 0, "magnetic_order": "none"}, "notes_on_the_results": {"notes": ["The conductivity isn't settled, since in displacements as large as thermal motion's at 600 K the cubic forces are 33.1% of the harmonic ones, and we trust force constants of the lattice at rest only up to 30%. The fitted force constants give no imaginary phonon.", "Its phonons' widths are on average 19.6% of their frequencies, counting none as over 100%, where we trust this perturbation theory only up to 8%. Without four-phonon scattering, whose calculated rates are unsure once they are so high, the mean width would be 8.0%. The solution itself came to 0.50 W/(m K), as a mean over directions. That and the figures below may be far off, and count as no values. In our tests, crystals that were too anharmonic mostly came out at 0.4 to 0.9 times their measured conductivities, but CuI at 4 times. The force constants were fitted to the forces in 158 randomly displaced supercells, with Born charges found by perturbation theory with r²SCAN.", "By direction, the solution came to 0.48 W/(m K) along a, 0.68 along b and 0.36 along c.", "The heat capacity is 1.67 MJ/(m³ K). In displacements as large as classical thermal motion's, the cubic forces are 33% of the harmonic ones. The strongest bonds set that figure, which says little of a loosely held atom. Over all the modes, most of which carry little heat, the phonons' widths are on average 19.6% of their frequencies, and would be 8.0% without four-phonon scattering. Four-phonon collisions make 38% of the scattering of those that carry the heat.", "Half of the heat is carried by phonons below 40 cm⁻¹, and nine tenths below 163, in a spectrum that reaches 301. Half is carried by free paths of over 2.3 nm, in modes that hold 1.0% of the heat capacity. Half is carried by phonons that are faster than 1.9 km/s, and half by those that live longer than 1.2 ps. These medians follow whichever modes still carry the heat, so more scattering can raise them.", "By frequency, in steps of 25 cm⁻¹ from zero, the shares of the heat are 26, 29, 11, 10, 9, 3, 1, 3, 1 and 3%, with 3% above 250. By branch, counted from the lowest at each wavevector, the first 6 carry 18, 24, 19, 4, 2 and 2%, and the other 21 together 31%.", "These are the 8 modes with the largest shares of the heat on this mesh of 1,350 wavevectors, each with its number of equivalent wavevectors, its frequency, speed and lifetime, and their joint share: branch 3 at q = (0, 1/15, 0), ×2, 25 cm⁻¹, 4.4 km/s, 8.9 ps, 3.8%; branch 2 at q = (0, 1/15, 1/9), ×4, 19 cm⁻¹, 2.4 km/s, 14 ps, 2.6%; branch 3 at q = (1/5, 1/15, 0), ×4, 30 cm⁻¹, 4.1 km/s, 4.3 ps, 2.4%; branch 3 at q = (1/5, 1/15, −1/9), ×4, 30 cm⁻¹, 3.8 km/s, 4.8 ps, 2.2%; branch 2 at q = (1/5, 0, 0), ×2, 10 cm⁻¹, 2.2 km/s, 27 ps, 2.1%; branch 2 at q = (0, 1/15, 0), ×2, 13 cm⁻¹, 2.3 km/s, 15 ps, 1.8%; branch 1 at q = (1/5, 0, −1/9), ×2, 11 cm⁻¹, 1.9 km/s, 23 ps, 1.4%; branch 1 at q = (0, 1/15, 0), ×2, 10 cm⁻¹, 1.9 km/s, 17 ps, 1.3%. The modes nearest Γ also stand for the longer waves that the mesh misses, so their shares, and those of the lowest frequencies, depend on the mesh. The four-phonon rates are sampled at random, so the lifetime and share of a mode that is scattered mostly that way can be far off.", "It would be 53% higher without four-phonon scattering, the same with one isotope of each element, and the same by relaxation times, which treat every collision as resisting the flow. Tunnelling between modes gives 46% of it, or 0.23 W/(m K), which is left out of the shares of the heat above. Our own correction for the longest sound waves, which phono3py's mesh samples poorly, gives 7% of the conductivity. In grains of 100 nm, whose walls scatter every phonon, it is 0.48 W/(m K), or 96% as much. That includes 0.23 W/(m K) of tunnelling, which was calculated again with the walls' scattering added to the modes' widths. Of the heat in those grains, tunnelling aside, half is carried below 49 cm⁻¹ and nine tenths below 182, and the lowest three branches carry 57%. With tunnelling, the conductivity within such a grain is 0.46 W/(m K) along a, 0.64 along b and 0.34 along c. Tunnelling isn't calculated again for the mean values without four-phonon scattering and with one isotope of each element, but is held at 0.23 W/(m K).", "By the fitted force constants, the lowest optical mode at Γ is 53 cm⁻¹, with 41% of its kinetic energy on Mg, 27% on Zn and 25% on Se (18% on Se2); and the lowest mode of the waves that double the cell, at q = (0, 0, 1/2), is 32 cm⁻¹, moving the atoms mostly along b, with 58% of its kinetic energy on Se (39% on Se1 and 19% on Se2) and 34% on Zn. Under 40 cm⁻¹ the fit can be off by tens of cm⁻¹, and can hide a weak instability. A mode can be low because its atoms are heavy, so these shares needn't show which atom is held most loosely.", "At 600 K its phonons are strongly damped. Heat then also shifts their frequencies, which is left out, and can change the value by a third or more.", "A separate calculation of its harmonic spectrum, by frozen waves, found no imaginary mode at its own wavevectors."]}, "run_times": {"this_property": ["Drawing of randomly displaced supercells: 1 s on 4 vCPUs (AMD EPYC).", "r²SCAN+rVV10 single point, 126 runs: from 8 s (45 atoms, 4 k-points) to 45 s (45 atoms, 18 k-points) on 16 vCPUs (Intel Xeon), summing to 39 min.", "r²SCAN+rVV10 single point, 36 runs (27 atoms): from 26 s (2×2×2 k-mesh) to 35 s (10 k-points) on 4 vCPUs (Intel Xeon), summing to 18 min.", "r²SCAN DFPT permittivity and Born charges with their ground state (9 atoms, 80 k-points, further k-points of its own for the field's response): 42 s on 16 vCPUs (Intel Xeon).", "phono3py and FourPhonon, phonon Boltzmann transport with three-phonon scattering and randomly sampled four-phonon processes, after a fit of force constants to given forces (9 atoms, 1,350 three-phonon q-points): 5.9 min on 16 vCPUs (Intel Xeon).", "Together these used 13 vCPU-hours."]}}